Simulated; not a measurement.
{"formula": "Sc2Mg2Cu", "space_group": "I4/mmm", "property": "phonon-limited electrical resistivity", "method": {"name": "An attempt at harmonic phonons and their coupling to the electrons by linear response in r²SCAN, without spin–orbit coupling, and then at the Boltzmann equation, whose result our own script scales to the converged plasma energy", "program": "dft", "known_error": "In our tests, several metals that have been made had an imaginary phonon in PBEsol, and of the 48 that didn't, three had one in r²SCAN."}, "notes": ["The DFT code relaxed the crystal again in r²SCAN, where its volume is the same. Linear response gave its harmonic phonons and their coupling to the electrons, on a mesh that stands for a supercell 15 Å wide. The electrons' smearing of 0.4 eV, with which the phonons were calculated, can hide a weak charge-density wave. For the sums over the Fermi surface, the phonons and their coupling were interpolated onto a much denser mesh.", "Spin fluctuations are left out, and if they are strong here they would add to the resistivity."], "caution": "Some of these results are doubtful; see the notes after them.", "values": {"resistivity_300K_microohm_cm": null}, "structure": {"cell": {"a": 3.282, "c": 19.213}, "sites": [["Sc", "4e", 0, 0, 0.4196], ["Mg", "4e", 0, 0, 0.1972], ["Cu", "2a", 0, 0, 0]], "relaxed_in": "r²SCAN", "starting_structure": "a calculated one from the Alexandria database"}, "ground_state": {"method": "r²SCAN", "program": "dft", "energy_above_hull_meV_per_atom": 0, "magnetic_order": "none"}, "notes_on_the_results": {"notes": ["No value is given. Its phonons are real at the calculated wavevectors but come out imaginary between them, as they do in a crystal that is nearly unstable, or on a mesh that is too coarse. One such is 3.2i meV, which may be a real instability or the interpolation's fault. There were 2 runs, in which the phonons' mesh, the k-points and the Fermi surface's mesh stood for supercells of the following widths. At 15, 30 and 90 Å, some phonons came out imaginary between the calculated wavevectors, and λ was 0.69. At 19, 38 and 113 Å, some phonons came out imaginary between the calculated wavevectors. No larger mesh was tried, by our limits on a calculation's memory and time. The last run that gave numbers is the one at 15, 30 and 90 Å.", "The run's numbers follow all the same. They may be far off.", "By the Boltzmann equation, phonons give a perfect crystal 46.9 μΩ cm at 300 K, as the inverse of its mean conductivity. It is 59.3 in the plane of a and b, and 33.0 along c.", "Carriers, in r²SCAN: a plasma energy of 3.72 eV, 0.51 states per eV per atom at the Fermi level, and a root mean square speed of 0.46 × 10⁶ m/s. The plasma energy is a root mean square over directions. It is 3.72 in the plane of a and b, and 3.74 along c.", "Scattering: λ = 0.69, and λ_tr = 0.76 with each collision counted by how much it turns the current. Half of λ_tr comes from phonons under 3.3 meV. Phonons this soft may be real, or too soft. In our test, r²SCAN gave Cd such phonons, and two to three times its measured resistivity. The lifetime, by Drude's formula, is 7.52 fs.", "In μΩ cm, the resistivity is 1207 λ_tr over the square of the plasma energy in eV, times 0.99 for how fully 300 K excites the phonons, and times 0.72 for the rest: the current favours the states that scatter least, and the bands change within kT of the Fermi level. With only the temperature and the phonons' excitation changed, as in Ziman's formula, it rises by 0.340% per K at 300 K, and falls to 10.9 μΩ cm at 77 K, where that formula errs high. Half of the resistivity at 77 K comes from phonons under 3.1 meV.", "The mean free path, weighted by the current, is 4.87 nm. A square wire 8 nm wide along c, the best of three directions at right angles, would have 39.6 μΩ cm, if its walls scatter every electron diffusely. Wires in other directions may differ: in our two tests on cubic metals, they gave up to 7% more in NiAl, and about twice as much in ReO₃.", "By Drude's formula, the resistivity is scaled from the plasma energy on the Fermi surface's mesh to the converged one. The mean free path isn't scaled, and its change with the mesh isn't given. With an eighth of the points on the mesh for the Fermi surface, the resistivity comes out 3% lower, and changes by up to 4% along single directions, and the wire's differs by 3%. The full mesh's density of states is within 3% of the converged one. These numbers are from the run at 15, 30 and 90 Å. The phonons were calculated directly at none of the wavevectors that would double the primitive cell, so an instability there could be missed. The usual correction of the interpolated phonons, from a finer mesh of k-points, couldn't be had, so they are interpolated plainly, which can put λ a fifth or more off."]}, "run_times": {"this_property": ["r²SCAN single point, 2 runs (5 atoms): 7 s (100 k-points) and 9 s (1,125 k-points) on 4 vCPUs (Intel Xeon).", "r²SCAN relaxation (5 atoms, 400 k-points, 5 steps): 15 s on 4 vCPUs (Intel Xeon).", "r²SCAN DFPT electron–phonon coupling with its ground state, Boltzmann resistivity and Eliashberg equations (5 atoms, 200 k-points, 25-point q-mesh, 5,400-point fine k- and q-mesh): 23 min on 16 vCPUs (Intel Xeon).", "r²SCAN DFPT electron–phonon coupling with its ground state, Boltzmann resistivity and Eliashberg equations, completed despite an imaginary phonon (5 atoms, 392 k-points, 49-point q-mesh, 10,584-point fine k- and q-mesh): 1.7 h on 60 vCPUs (Intel Xeon).", "Together these used 110 vCPU-hours."]}}